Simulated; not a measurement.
{"formula": "ZnPdPt2O6", "space_group": "Cmmm", "property": "surface energy and band edges", "of": {"face": "(1 1 0)", "termination": "half a plane of ZnPt, with 2 O at 0.90 Å beneath it as cut"}, "method": {"name": "r²SCAN on a slab, with HSE06 for the band edges that are marked so", "program": "dft", "known_error": "In our tests on ten faces, ionisation energies were on average 0.4 eV off in HSE06 and 0.8 in r²SCAN, and up to 1.1 and 1.7 too low (MgO), and seven faces' affinities 0.3 and 0.4 eV off on average, and up to 0.9 and 1.2; the surface energy is untested."}, "notes": ["The band edges are the crystal's own, and leave out the face's states in the gap.", "The cut leaves half of one plane on each side, and a face that ends in a whole plane can have very different values.", "The cut breaks 20.7 Zn–O (2.17 to 2.42 Å) and 15.6 Pt–O (2.01 to 2.04 Å) bonds per nm², for the two new faces together.", "The slab is bare and stoichiometric. A learned potential (PET-OMat) chose its cut and starting positions, from which r²SCAN relaxed it, with its middle held. A reconstruction may have been missed.", "The values leave out spin–orbit coupling.", "The remaining notes are on the crystal's structure and ground state.", "The gap of an oxide of Zn, Cd, In or tetravalent Sn in r²SCAN is often half the real one."], "caution": "Some of these results are doubtful; see the notes after them.", "values": {"surface_energy_J_per_m2": 2.16, "ionisation_energy_eV": 5.2, "electron_affinity_eV": 4.2, "ionisation_energy_hse06_eV": 5.7, "electron_affinity_hse06_eV": 3.52, "gap_at_face_eV": 0.13, "empty_surface_states_below_conduction_bottom_eV": 0.87, "tensile_surface_stress_averaged_over_directions_N_per_m": -1.7, "outer_atoms_move_out_from_slab_middle_A": {"Zn": -0.51, "Pt": -0.59}}, "structure": {"cell": {"a": 7.097, "b": 9.95, "c": 3.156}, "sites": [["Zn", "2a", 0, 0, 0], ["Pd", "2b", 0.5, 0, 0], ["Pt", "4f", 0.25, 0.25, 0.5], ["O", "4j", 0, 0.1494, 0.5], ["O", "8p", 0.2108, 0.3719, 0]], "relaxed_in": "r²SCAN", "starting_structure": "a calculated one, made by putting other elements into a structure from the Materials Project or the Crystallography Open Database and relaxing it with the learned potential PET-OMat", "slab": {"atoms": 80, "thickness_A": 23.1, "surface_cell": {"a": 6.31, "b": 6.88, "gamma": 62.7}}}, "ground_state": {"method": "r²SCAN", "program": "dft", "energy_above_hull_meV_per_atom": 0, "magnetic_order": "none"}, "notes_on_the_results": {"notes": ["Another cut of this face, which the learned potential puts about as low or lower, wasn't calculated to the end or failed a check."]}, "run_times": {"this_property": ["The learned potential PET-OMat, first guess at the structure, which DFT may not use (10 atoms): 9 s on 4 vCPUs (Intel Xeon).", "The learned potential PET-OMat, screening and relaxations of candidate slabs, 3 runs (at most 128 atoms): from 1.7 min (1 face) to 9.3 min (13 faces) on 16 vCPUs (AMD EPYC), summing to 13 min.", "r²SCAN relaxation in a fixed cell (40 atoms, 9 k-points, cell with vacuum, 6 steps): 53 s on 4 vCPUs (Intel Xeon Platinum 8488C).", "r²SCAN single point, 3 runs: from 7 s (10 atoms, 325 k-points) to 57 s (40 atoms, 25 k-points, cell with vacuum) on 4 vCPUs, summing to 1.9 min.", "r²SCAN relaxation in a fixed cell, 5 runs (cell with vacuum): from 25 s (60 atoms, 9 k-points, 5 steps) to 2.4 min (80 atoms, 16 k-points, 6 steps) on 16 vCPUs (Intel Xeon), summing to 5.8 min.", "r²SCAN single point, 10 runs: from 5 s (20 atoms, 150 k-points) to 2.5 min (40 atoms, 162 k-points, cell with vacuum) on 16 vCPUs, summing to 9.0 min.", "r²SCAN single point, 3 runs: from 11 s (10 atoms, 140 k-points) to 41 s (40 atoms, 9 k-points, cell with vacuum) on 4 vCPUs (Intel Xeon), summing to 79 s.", "r²SCAN single point with band energies, 3 runs (cell with vacuum): from 59 s (60 atoms, 25 k-points, bands at 13 k-points) to 1.8 min (80 atoms, 25 k-points, bands at 20 k-points) on 16 vCPUs (Intel Xeon), summing to 4.5 min.", "r²SCAN single point with band energies, 2 runs (10 atoms, bands at 1 k-point): 8 s (105 k-points) and 10 s (150 k-points) on 4 vCPUs (Intel Xeon).", "HSE06 single point with band energies (10 atoms, 150 k-points, bands at 3 k-points): 13 s on 16 vCPUs (Intel Xeon 6975P-C).", "HSE06 single point, 3 runs (9 k-points, cell with vacuum): from 85 s (40 atoms) to 3.0 min (60 atoms) on 16 vCPUs (Intel Xeon), summing to 6.8 min.", "Together these used 11 vCPU-hours.", "These runs were for 4 cuts of its faces together."]}}